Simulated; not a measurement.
{"formula": "VCrGa", "space_group": "I4mm", "property": "magnetic ground state among collinear orders", "method": {"name": "r²SCAN", "program": "dft", "known_error": "On insulators without a U in our tests, it told rightly whether a magnet has a net moment or is an antiferromagnet in 124 of 135, missed measured ordered moments by 0.4 μB on average, and gave an order to 9 of 22 that really have none. Its competing phases and elements may have used any of our builds. Put on one zero, their energies agreed within 0.13 meV per atom in nine of ten, but about one magnetic run in fifty ended in another state."}, "notes": ["The moments are spins alone, and a site's is that within a sphere whose radius is about 0.4 of its atom's shortest bond."], "caution": "Some of these results are doubtful; see the notes after them.", "structure": {"cell": {"a": 3.143, "c": 8.374}, "sites": [["V", "2a", 0, 0, 0], ["Cr", "2a", 0, 0, 0.3507], ["Ga", "2a", 0, 0, 0.6781]], "relaxed_in": "r²SCAN", "starting_structure": "a calculated one from the Alexandria database"}, "values": {"magnetic_order": "ferrimagnetic", "kind_of_order_is_decided_in_this_method": true, "net_moment_μB_per_formula_unit": 0.0, "site_moments_μB": {"V": 1.84, "Cr": -2.13, "Ga": 0.05}, "list_of_orders": [{"order": "the ground state's order (spins opposed in all of the Cr–V pairs at 2.55 Å, all at 2.94 Å and none of the Cr–Cr pairs at 3.14 Å)", "energy_meV_per_magnetic_atom": 0}, {"order": "spins opposed in all of the Cr–V pairs at 2.55 Å, none at 2.94 Å and none of the Cr–Cr pairs at 3.14 Å", "energy_meV_per_magnetic_atom": 94}, {"order": "spins opposed in half of the Cr–V pairs at 2.55 Å, all at 2.94 Å and all of the Cr–Cr pairs at 3.14 Å (0.5 μB on V and 0.9 μB on Cr)", "energy_meV_per_magnetic_atom": 220}]}, "ground_state": {"method": "r²SCAN", "program": "dft", "energy_above_hull_meV_per_atom": 0}, "notes_on_the_results": {"notes": ["By their coarse meshes of k-points, the list's energies can be several meV off.", "Spins are opposed in all of the Cr–V pairs at 2.55 Å and in all at 2.94 Å.", "This is the lowest state found from 11 collinear starts. The list's distances and energies, per V or Cr atom, are from rougher runs with fewer k-points, on the structure relaxed from parallel spins. Some spins of a parallel start turned over by themselves, so there is no relaxed parallel state to compare with. The list leaves out further states, from +224 up.", "Calculated moments can open a gap as narrow as this crystal's in one that is really a metal, as r²SCAN's do in TaSe₂, though a real gap may also be wider."]}}